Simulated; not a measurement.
{"formula": "C7H19CoN12", "space_group": "P-1", "property": "effective masses", "method": {"name": "r²SCAN+rVV10 without spin–orbit coupling or phonons, as the bare bands' conductivity masses, averaged over each edge's carriers at 300 K", "program": "The DFT code and BoltzTraP2 26.3.1"}, "notes": ["A carrier's mass is the harmonic mean over directions.", "The distance to the next band is the least at one k-point, among the states within 0.1 eV of the edge.", "A density-of-states mass gives the effective density of states at 300 K, and can lie under the conductivity mass where a band isn't parabolic.", "Values are capped at 50 mₑ. A heavier mass is only rough, and the interpolation's noise can make it far too light.", "Coordinates of k are in the reciprocal axes of the conventional cell.", "The remaining notes are on the crystal's structure and ground state.", "r²SCAN makes azides too stable beside N₂. So an azide can seem stable though the real one would release energy by giving off N₂.", "In a crystal of molecules, the gap in r²SCAN+rVV10 was typically 35 to 45% narrower than by G₀W₀ in our tests."], "caution": "Some of these results are doubtful; see the notes after them.", "structure": {"cell": {"a": 8.678, "b": 8.74, "c": 9.406, "alpha": 106.12, "beta": 90.6, "gamma": 105.97}, "sites": [["Co", "2i", 0.1307, 0.2904, 0.2718], ["C", "2i", 0.2121, 0.9701, 0.2423], ["C", "2i", 0.2974, 0.6566, 0.3812], ["C", "2i", 0.3345, 0.3101, 0.0238], ["C", "2i", 0.3402, 0.0157, 0.1416], ["C", "2i", 0.4256, 0.6408, 0.2758], ["C", "2i", 0.4358, 0.1969, 0.1983], ["C", "2i", 0.4735, 0.4839, 0.2618], ["N", "2i", 0.0086, 0.2381, 0.0791], ["N", "2i", 0.0706, 0.7199, 0.6333], ["N", "2i", 0.0811, 0.6848, 0.9379], ["N", "2i", 0.0834, 0.0478, 0.232], ["N", "2i", 0.1103, 0.2287, 0.648], ["N", "2i", 0.1456, 0.5286, 0.3138], ["N", "2i", 0.1697, 0.6152, 0.9612], ["N", "2i", 0.1743, 0.2759, 0.5546], ["N", "2i", 0.1848, 0.8402, 0.679], ["N", "2i", 0.2466, 0.328, 0.4621], ["N", "2i", 0.2973, 0.9539, 0.7177], ["N", "2i", 0.3522, 0.3212, 0.1833], ["H", "2i", -0.0009, 0.0077, 0.2988], ["H", "2i", 0.0273, -0.0052, 0.1266], ["H", "2i", 0.0584, 0.545, 0.3834], ["H", "2i", 0.1115, 0.5499, 0.2185], ["H", "2i", 0.1577, 0.8358, 0.214], ["H", "2i", 0.2641, 0.0142, 0.3579], ["H", "2i", 0.2595, 0.1878, 0.9601], ["H", "2i", 0.2784, 0.7794, 0.4065], ["H", "2i", 0.2789, 0.4019, 0.0074], ["H", "2i", 0.2875, 0.9825, 0.027], ["H", "2i", 0.3297, 0.6366, 0.4856], ["H", "2i", 0.3839, 0.6479, 0.1683], ["H", "2i", 0.4253, 0.9439, 0.1406], ["H", "2i", 0.454, 0.3309, 0.9835], ["H", "2i", 0.4174, 0.5123, 0.7967], ["H", "2i", 0.472, 0.2258, 0.3164], ["H", "2i", 0.4542, 0.7796, 0.8584], ["H", "2i", 0.4663, 0.2539, 0.6829], ["H", "2i", 0.5024, 0.4788, 0.3731]], "relaxed_in": "r²SCAN+rVV10", "starting_structure": "a measured one from the Crystallography Open Database"}, "values": {"electron_mass_mₑ": 28, "electron_masses_by_direction_mₑ": {"at 19° from a": 17, "at 18° from [110]": 24, "at 5° from the normal to the ab plane": "over 50"}, "electron_density_of_states_mass_mₑ": 13, "effective_density_of_conduction_states_at_300_K_per_cm3": 1.1e+21, "conduction_bottom_at": "zone-boundary point k = (0, 0.5, −0.5)", "distance_to_the_next_conduction_band_eV": 0.0, "hole_mass_mₑ": "over 50", "hole_masses_by_direction_mₑ": {"at 12° from [01−1]": 33, "at 8° from [011]": "over 50", "at 4° from the normal to the bc plane": "over 50"}, "hole_density_of_states_mass_mₑ": 14, "effective_density_of_valence_states_at_300_K_per_cm3": 1.3e+21, "valence_top_at": "zone-boundary point k = (0.5, 0, −0.5)", "distance_to_the_next_valence_band_eV": 0.04}, "ground_state": {"method": "r²SCAN+rVV10", "program": "dft", "energy_above_hull_meV_per_atom": 235, "magnetic_order": "none"}, "notes_on_the_results": {"notes": ["Electrons, whose edge lies at the zone-boundary point k = (0, 0.5, −0.5): 16.8 mₑ at 19° from a, 23.5 at 18° from [110] and 180 at 5° from the normal to the ab plane, with a harmonic mean of 27.9. Their density-of-states mass, with all bands and valleys, is 12.5 mₑ. At the edge's own wavevector, the next band lies 0.08 eV higher. Among the states within 0.1 eV of the edge, that vertical distance falls to zero.", "Holes, whose edge lies at the zone-boundary point k = (0.5, 0, −0.5): 33.4 mₑ at 12° from [01−1], 75 at 8° from [011] and 210 at 4° from the normal to the bc plane, with a harmonic mean of 62. Their density-of-states mass, with all bands and valleys, is 14.0 mₑ. At the edge's own wavevector, the next band lies 0.12 eV lower. Among the states within 0.1 eV of the edge, that vertical distance falls to about 0.04 eV.", "The gap of these bands, 2.09 eV, is well under HSE06's with spin–orbit coupling, 3.57, so their edges may be other states than the real ones, or have other shapes.", "The remaining notes are on the crystal's structure and ground state.", "Its volume ends 6% smaller than in the measured structure from which it began. The calculation leaves out thermal and zero-point expansion."], "on_the_method": {"known_error": "We have no test on crystals of molecules or on bands as narrow as its electrons' and holes', whose masses depend strongly on the functional, and whose real carriers often hop as small polarons."}}, "run_times": {"this_property": ["r²SCAN+rVV10 single point with band energies, 4 runs (78 atoms, 18 k-points): from 20 s (bands at 51 k-points) to 68 s (bands at 320 k-points) on 16 vCPUs, summing to 2.7 min.", "BoltzTraP2, band interpolation and Boltzmann transport (78 atoms, 10 bands, 51 irreducible k-points): 4 s on 4 vCPUs (Intel Xeon).", "Together these used 44 vCPU-minutes."]}}